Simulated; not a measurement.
{"formula": "Hf2MnFe", "space_group": "Fm-3m", "property": "magnetic ground state among collinear orders", "method": {"name": "r²SCAN", "program": "dft", "known_error": "On metals of V to Ni other than oxides and halides in our tests, it told rightly whether a magnet has a net moment or is an antiferromagnet in 82 of 96, made strong magnets' net moments 14% too large on average, and gave moments to 13 of 22 that have no magnetic order. Its competing phases and elements may have used any of our builds. Put on one zero, their energies agreed within 0.13 meV per atom in nine of ten, but about one magnetic run in fifty ended in another state."}, "notes": ["The moments are spins alone, and a site's is that within a sphere whose radius is about 0.4 of its atom's shortest bond.", "The values with spin–orbit coupling rest on a further run, with no atom moved and the spins started along c. All the others leave it out.", "Moments that are too large can reverse the polarisation's sign, as they do in iron.", "r²SCAN puts the magnetic metals Cr, Fe and Co too low in energy beside many of their compounds, so one that has been made can seem unstable, most of all where that element is among its competing phases.", "In our tests r²SCAN made most magnetic metals' net moments too large, a few by over half. A weak moment can be several times too large, and even a large one may not be real."], "caution": "Some of these results are doubtful; see the notes after them.", "structure": {"cell": {"a": 6.494}, "sites": [["Hf", "8c", 0.25, 0.25, 0.25], ["Mn", "4a", 0, 0, 0], ["Fe", "4b", 0.5, 0.5, 0.5]], "relaxed_in": "r²SCAN", "starting_structure": "a calculated one from the Alexandria database"}, "values": {"magnetic_order": "ferromagnetic", "kind_of_order_is_decided_in_this_method": true, "net_moment_μB_per_formula_unit": 3.71, "magnetisation_T": 0.63, "site_moments_μB": {"Hf": -0.47, "Mn": 3.36, "Fe": 2.22}, "spin_polarisation_at_fermi_level_percent": -36, "with_spin_orbit": {"sizes_of_spin_moments_μB": {"Hf": 0.46, "Mn": 3.35, "Fe": 2.23}, "net_spin_moment_μB_per_formula_unit": 3.72}, "without_it_on_the_same_k_points": {"sizes_of_spin_moments_μB": {"Hf": 0.47, "Mn": 3.34, "Fe": 2.21}, "net_spin_moment_μB_per_formula_unit": 3.66}, "list_of_orders": [{"order": "parallel spins", "energy_meV_per_magnetic_atom": 0}, {"order": "spins opposed in 1/3 of the Fe–Mn pairs at 3.25 Å", "energy_meV_per_magnetic_atom": 71}, {"order": "spins opposed in 2/3 of the Fe–Mn pairs at 3.25 Å (1.4 μB on Fe)", "energy_meV_per_magnetic_atom": 220}, {"order": "spins opposed in half of the Fe–Mn pairs at 3.25 Å", "energy_meV_per_magnetic_atom": 249}]}, "ground_state": {"method": "r²SCAN", "program": "dft", "energy_above_hull_meV_per_atom": 115}, "notes_on_the_results": {"notes": ["By their coarse meshes of k-points, the list's energies can be several meV off.", "The polarisation is averaged over about 0.1 eV, and is negative since it favours the minority spin.", "The opposed moments on Hf are too small to count in the order's name, and over 0.5 μB they would make it ferrimagnetic.", "This is the lowest state found from 19 collinear starts. The list's distances and energies, per Mn or Fe atom, are from rougher runs with fewer k-points, on one structure close to the final one. With the two compared states relaxed and with the full k-points, the best other state lies 51 meV per Mn or Fe atom higher.", "The best other state has relaxed into a structure that differs from the ground state's by a strain of up to 1.9%. A start with parallel spins that is relaxed from there reaches no clearly lower form."]}}